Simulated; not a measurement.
{"step": "CH3OH* → CH3O* + H*", "covered_by": "O*, 12 in the cell, or 11.9 a nm²", "face": "Rh(111)", "about": "Part of a network of reactions for the thermal atomic layer deposition of Rh on itself. The slab was cut from the crystal at rev-vdW-DF2's lattice (a = 3.811 Å), and is 6.6 Å thick, with its lowest 50% of atoms held. In rev-vdW-DF2's tests of this slab with Cl, CO and an adatom, a finer k-mesh than the energies' moved an energy of adsorption by up to 0.01 eV (0.6%), a wider cell (where the site was the same) by 0.04 eV (2.1%), and more held layers by 0.06 eV (3.0%), where the percentages are of those energies' mean size. The clean slab has no moment in rev-vdW-DF2, but r²SCAN+rVV10 has a magnetic state that is 3 meV an atom lower, which isn't used.", "method": "Plane-wave PAW DFT in our DFT code. rev-vdW-DF2 made the structures and vibrations, from starts that learned potentials proposed, and r²SCAN+rVV10, optB88-vdW and RPBE are single points on those structures. optB88-vdW is close kin to rev-vdW-DF2, so their agreement shows little. RPBE has no dispersion, so it binds large fragments too weakly, to the slab and to each other. A star marks what is adsorbed. Energies are electronic, with no zero-point energy unless they say so. PET-MAD ran with D3 dispersion. The slab is Rh64, with its lowest 32 atoms held, in a cell of 1.01 nm² by 25 Å, with a dipole correction. Its k-mesh is 2×2 shifted for structures and 3×3 shifted for energies, which are extrapolated from a Gaussian smearing of 0.2 eV. Each energy had a search for lower electronic states. rev-vdW-DF2's also tested for a magnet, and the other methods have spin only where it found one. In a bond or a structure the slab's atoms are marked (s) and the layer's (l), and z is from the slab's highest atom under the layer alone. Atoms count as bonded within 1.22 times the sum of their covalent radii plus 0.1 Å, and hollows of different stacking aren't told apart. Wavenumbers are with the slab held still, so by the reduced mass the stretch of a bond to one of its atoms is too low, by up to about half where that atom is much the lighter. The layer is held still too, so the stretch of a heavy atom's bond to one of its light atoms can be several times too low. The layer's copies are spectators, and whatever the equation names is added to them. Every structure has that same count, which stay whole on the slab but are arranged anew, and its energy is taken against the layer alone, as its own search arranged it, which needn't be the lowest way. What is added can squeeze the spectators into the rest of a small cell, which can cost more than on a wide face at this coverage. Only a metal atom that is added, bare or in a complex, may bond to spectators, and not if one of its ligands is their like. Any other bond to one counts as another species, and so as another step. Whether such a layer would form, or last at a process's temperature, isn't tested here. Each reactant and product is at its lowest found, in a cell of its own with the whole layer.", "the_layer_alone_in_rev-vdW-DF2": {"copies_by_their_bonds": {"O to 3 Rh": 12}}, "search": "The learned potential PET-MAD began 18 scans and 40 guesses with the bonds half made, tried tops in 64 further arrangements of the spectators, and refined the lowest. DFT tried 3 of its lowest paths, and a lower one may exist. Moves between sites, of the spectators too, are taken to be faster than the step.", "known_errors": ["Against 15 barriers of small molecules on Ru, Rh, Ir and NiAl, derived from measurements (three are those of functionals that match molecular beams, one of them RPBE), the mean absolute error was 0.41 eV (46% of the mean size) in rev-vdW-DF2, 0.50 (55%) in r²SCAN+rVV10, 0.35 (39%) in optB88-vdW and 0.16 (18%) in RPBE. On average rev-vdW-DF2 put the 7 from the gas 0.56 eV (77%) too low, the 5 splittings on the surface 0.29 eV (31%) too low and the 3 recombinations 0.28 eV (22%) too high. In rev-vdW-DF2, 29 differences between them of over 0.2 eV (0.87 on average) were 58% off, and 86% had the right sign. So rev-vdW-DF2 missed our pass mark (0.2 eV and 25%, with differences under 50% off and 85% right in sign). RPBE met it. Trends between faces are barely tested. No measured case had a halogen, a precursor or a large ligand, or was on Mo or a silicide.", "That check is of clean faces. Among spectators only two values were checked, water's binding among O on Ru and CO's barrier to burning among O on Rh (with 0.44 of a layer, against the measured 0.5), and the mean absolute error was 0.18 eV (20% of the mean size) in rev-vdW-DF2, 0.33 (37%) in r²SCAN+rVV10, 0.18 (21%) in optB88-vdW and 0.27 (30%) in RPBE. These are too few for a pass.", "A lower arrangement may exist. A fragment that is no step's reactant has seldom had such a start.", "Of 161 random states and tops on covered faces, a search twice as long from another seed found one lower by over 0.1 eV for 29 (18%), by 1.12 eV at most, and only a higher one for 25. It found one for 1 of the 2 that had none.", "In 14 random cases with no spin in the narrower cells, VASP's r²SCAN+rVV10 gave the saddles' heights over their two ends within 0.008 eV of this program's on average (1.0% of their mean size), and 0.04 eV at worst."], "outcome": "The top is a saddle that was converged on DFT's forces, with a negative curvature along its mode. DFT relaxations from its two sides gave the structures before and after it. Those could stop at 0.05 eV/Å, so either may be a shelf and no true minimum.", "top_above_the_reactants_eV": {"covered": {"rev-vdW-DF2": 1.44, "r²SCAN+rVV10": 1.52, "optB88-vdW": 1.53, "RPBE": 1.61, "range": "0.17 eV, 11% of their mean size (0.09 eV without RPBE)"}, "clean": {"rev-vdW-DF2": 0.81, "r²SCAN+rVV10": 0.86, "optB88-vdW": 0.85, "RPBE": 0.93}}, "top_above_the_free_molecule_eV": {"covered": {"rev-vdW-DF2": 0.65, "r²SCAN+rVV10": 0.49, "optB88-vdW": 0.63, "RPBE": 1.5, "range": "1.01 eV, 124% of their mean size (0.16 eV without RPBE)", "signs": "agree"}, "clean": {"rev-vdW-DF2": 0.15, "r²SCAN+rVV10": 0.03, "optB88-vdW": 0.15, "RPBE": 0.91}}, "top_above_the_products_eV": {"covered": {"rev-vdW-DF2": 0.29, "r²SCAN+rVV10": 0.39, "optB88-vdW": 0.31, "RPBE": 0.32, "range": "0.10 eV, 31% of their mean size (0.10 eV without RPBE)"}, "clean": {"rev-vdW-DF2": 1.01, "r²SCAN+rVV10": 1.15, "optB88-vdW": 1.0, "RPBE": 0.89}}, "reaction_energy_eV": {"covered": {"rev-vdW-DF2": 1.15, "r²SCAN+rVV10": 1.12, "optB88-vdW": 1.22, "RPBE": 1.29, "range": "0.17 eV, 14% of their mean size (0.10 eV without RPBE)", "signs": "agree"}, "clean": {"rev-vdW-DF2": -0.2, "r²SCAN+rVV10": -0.3, "optB88-vdW": -0.15, "RPBE": 0.04}}, "rise_of_the_top_from_the_clean_face_eV": {"rev-vdW-DF2": 0.5, "r²SCAN+rVV10": 0.45, "optB88-vdW": 0.49, "RPBE": 0.59, "range": "0.14 eV, 28% of their mean size (0.05 eV without RPBE)", "signs": "agree"}, "rates": {"about": "By transition-state theory, at kT/h over the highest in free energy of the top and the two sides, with no tunnelling, diffusion or count of equivalent paths. Where two fragments meet, a constant is per site, and is to be multiplied by both coverages. The adsorbate's atoms vibrate harmonically on a rigid slab, with imaginary modes and those under 50 cm⁻¹ raised to that, which understates the entropy of what is loosely bound. They leave out the layer's own vibrations and the entropy of its arrangements.", "°C": [200, 300, 400], "forward": {"rev-vdW-DF2_zero_point_change_to_the_top_eV": -0.24, "rev-vdW-DF2_prefactor_over_the_top_at_300_°C_per_s": "4.9e+12", "log10_rate_constant_per_s": {"rev-vdW-DF2": [-0.1, 2.2, 3.8], "r²SCAN+rVV10": [-1.0, 1.5, 3.2], "optB88-vdW": [-1.1, 1.4, 3.1], "RPBE": [-1.9, 0.7, 2.5], "range": [1.8, 1.5, 1.3], "range_without_RPBE": [1.0, 0.8, 0.7]}}, "backward": {"rev-vdW-DF2_zero_point_change_to_the_top_eV": -0.09, "rev-vdW-DF2_prefactor_over_the_top_at_300_°C_per_s": "8.2e+12", "log10_rate_constant_per_s": {"rev-vdW-DF2": [10.8, 11.2, 11.5], "r²SCAN+rVV10": [9.6, 10.2, 10.7], "optB88-vdW": [10.5, 11.0, 11.4], "RPBE": [10.4, 10.9, 11.3], "range": [1.2, 1.0, 0.8], "range_without_RPBE": [1.2, 1.0, 0.8]}}, "from_the_gas": {"about": "Of an ideal gas that is trapped at every collision, and then either leaves or takes this step, on 15 sites a nm². It assumes a free way to where the path begins, which may be a ready hole in the layer, so the real chance may be orders of magnitude lower.", "collisions_per_site_and_s_at_10_Pa": [14000.0, 13000.0, 12000.0], "log10_chance_per_collision_if_the_way_in_is_free": {"rev-vdW-DF2": [-9.3, -8.3, -7.5], "r²SCAN+rVV10": [-7.6, -6.8, -6.3], "optB88-vdW": [-9.2, -8.1, -7.4], "RPBE": [-18.3, -15.7, -13.8], "range": [10.7, 8.9, 7.5], "range_without_RPBE": [1.7, 1.5, 1.2]}}}, "in_rev-vdW-DF2": {"apart": {"CH3OH*": "O to 1 Rh", "CH3O*": "O to 2 Rh", "H*": "H to 3 Rh"}, "along_the_path": {"before": {"eV_against_the_top_on_the_structures_mesh": -1.47, "parting_O5–H6_Å": 0.98, "bonded": "O to 1 Rh"}, "top": {"eV_against_the_top_on_the_structures_mesh": 0.0, "parting_O5–H6_Å": 1.59, "bonded": "O to 1 Rh; H to 3 Rh"}, "after": {"eV_against_the_top_on_the_structures_mesh": -0.12, "parting_O5–H6_Å": 2.13, "bonded": "O to 1 Rh; H to 3 Rh"}}, "at_the_top": {"bonds_to_the_slab_Å": {"O5–Rh(s)": [2.03], "H6–Rh(s)": [1.87, 1.89, 2.01]}, "own_bonds_Å": {"C1–H2": 1.1, "C1–H3": 1.1, "C1–H4": 1.1, "C1–O5": 1.42}, "bader_charge_e": -0.15, "bader_charges_e": {"C1": 0.46, "H2": 0.04, "H3": 0.05, "H4": 0.05, "O5": -0.88, "H6": 0.12}, "work_function_eV": {"the_layer_alone": 6.73, "with_it": 6.2}, "wavenumbers_cm-1": "831i 93 129 160 220 251 406 520 938 989 1099 1102 1392 1405 1417 2909 2980 2997", "to_the_nearest_spectators_Å": ["H3–O(l) 2.27", "H4–O(l) 2.44", "H6–O(l) 2.63"], "structure_Å": "C1 0.00 0.00 2.86; H2 -0.50 0.23 3.81; H3 0.13 -1.09 2.78; H4 0.98 0.49 2.84; O5 -0.84 0.53 1.84; H6 -1.92 -0.35 1.07; Rh(s) -0.52 0.41 -0.16; Rh(s) -1.91 -1.84 -0.05; Rh(s) -3.21 0.42 -0.08; O(l) -0.55 -2.54 1.17; O(l) 1.95 1.95 1.14; O(l) -4.55 -0.35 1.16"}}, "run_times": ["a search for a fragment's layers with the learned potential PET-MAD (84 atoms): 712 s on 16 vCPUs (AMD EPYC).", "anneals by molecular dynamics, and relaxations with a learned potential, and not DFT (76 atoms): 110 s on one shared H100.", "relaxations with a learned potential, and not DFT (76 atoms): 1 s on one shared H100.", "rev-vdW-DF2 relaxation of a slab in our DFT code, 4 runs (76 atoms): 27 to 43 s each on 16 vCPUs (AMD EPYC).", "rev-vdW-DF2 single point on a slab in our DFT code, with a search for lower electronic states, 4 runs (76 to 82 atoms): 28 to 969 s each on 16 vCPUs (AMD EPYC, Intel Xeon).", "a search for a fragment's poses with the learned potential PET-MAD (70 atoms): 238 s on 16 vCPUs (AMD EPYC).", "a search for a step's saddles with the learned potential PET-MAD, 2 runs (70 to 82 atoms): 718 to 1,445 s each on 16 vCPUs (AMD EPYC).", "a search for a fragment's poses among spectators with the learned potential PET-MAD (82 atoms): 383 s on 16 vCPUs (Intel Xeon).", "rev-vdW-DF2 search for a saddle and its ends in our DFT code, with the learned potential PET-MAD choosing the steps (82 atoms): 2,483 s on 16 vCPUs (Intel Xeon).", "r²SCAN+rVV10 single point on a slab in our DFT code, with a search for lower electronic states, 2 runs (76 to 82 atoms): 192 to 211 s each on 16 vCPUs (AMD EPYC).", "optB88-vdW single point on a slab in our DFT code, with a search for lower electronic states, 2 runs (76 to 82 atoms): 63 to 80 s each on 16 vCPUs (AMD EPYC).", "RPBE single point on a slab in our DFT code, with a search for lower electronic states, 2 runs (76 to 82 atoms): 41 to 43 s each on 16 vCPUs (AMD EPYC).", "rev-vdW-DF2 force constants of an adsorbate by finite differences in our DFT code (82 atoms): 608 s on 16 vCPUs (AMD EPYC)."]}